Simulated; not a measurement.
{"formula": "LaZnSn", "space_group": "P6_3/mmc", "property": "pair of antisites", "of": {"defect": "Sn and Zn on each other's sites", "charge": 0}, "method": {"name": "r²SCAN supercell, relaxed in a fixed cell", "program": "dft", "known_error": "It wasn't checked against measurement; in our tests larger cells changed it by up to 0.52 eV, and may change it by more where the two atoms aren't neighbours or leave their sites."}, "notes": ["Two nearby atoms of unlike elements, from among La, Sn and Zn, were exchanged in a supercell of 84 atoms that repeats every 12.1 Å, and all atoms were relaxed in the fixed cell.", "An element's sites are numbered in the order in which the structure lists them.", "The values leave out spin–orbit coupling."], "values": {"energy_to_exchange_two_nearby_atoms_eV": 1.16}, "structure": {"cell": {"a": 4.581, "c": 17.359}, "sites": [["La", "2a", 0, 0, 0], ["La", "2b", 0, 0, 0.25], ["Zn", "4f", "1/3", "2/3", 0.1557], ["Sn", "4f", "1/3", "2/3", 0.617]], "relaxed_in": "r²SCAN", "starting_structure": "a calculated one from the Materials Project"}, "ground_state": {"method": "r²SCAN", "program": "dft", "energy_above_hull_meV_per_atom": 0, "magnetic_order": "none"}, "notes_on_the_results": {"notes": ["The cheapest pair that stays exchanged is Sn–Zn (2.73 Å), whose exchange takes 1.16 eV.", "The mean distance to the atoms that were nearest to each site goes from 2.73 to 2.58 Å with Zn on Sn's site (2 Zn and 1 Sn) and from 2.73 to 2.81 Å with Sn on Zn's site (1 Zn and 2 Sn, which end at 2.66 to 2.88 Å).", "A learned potential (PET-OMat) gave DFT its first guesses, and found no other low minimum by pushing the atoms around this pair, leaving aside any in which it goes back. Also relaxed: La2–Zn (5.54 Å), 4.08 eV higher. La2–Zn (3.11 Å) doesn't count, since on relaxing one of the two atoms goes back to its own site. Further pairs were relaxed only with that potential, which puts La1–Sn (3.34 Å), La1–Zn (3.78 Å) and La2–Sn (3.51 Å) higher, though it can misrank them."]}, "run_times": {"this_property": ["The learned potential PET-OMat, relaxations of a supercell with an antisite pair, 2 runs (84 atoms): 37 s (1 defect position) and 60 s (5 defect positions) on 16 vCPUs (AMD EPYC).", "r²SCAN relaxation in a fixed cell, 5 runs (84 atoms, 18 k-points): from 3.5 min (4 steps) to 12 min (17 steps) on 16 vCPUs (AMD EPYC), summing to 34 min.", "r²SCAN single point, 3 runs: from 15 s (12 atoms, 700 k-points) to 14 min (84 atoms, 100 k-points) on 16 vCPUs (AMD EPYC), summing to 26 min.", "r²SCAN single point (12 atoms, 126 k-points): 16 s on 4 vCPUs (AMD EPYC).", "Together these used 16 vCPU-hours.", "Its runs, timed or not, include those on the perfect crystal."]}}